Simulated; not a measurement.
{"formula": "La2MgAu3Sn4", "space_group": "P-4m2", "property": "Mössbauer parameters", "of": {"nucleus": "197Au"}, "method": {"name": "r²SCAN", "program": "dft", "known_error": "Those of linear gold(I) were 11 to 38% too small, and those of square-planar gold(III) up to 1.9 mm/s off, most of all where the measured one is near zero."}, "notes": ["Spin–orbit coupling is left out, which can move the gradients at and beside Au and Sn. In our tests it moved some heavy elements' by next to nothing, and Bi's in Bi₂Se₃ by over half.", "The line was fitted to shifts from −1.47 to +2.45 mm/s, so one outside that range may be further off.", "The remaining notes are on the crystal's structure and ground state.", "r²SCAN puts grey tin, the reference for Sn, about 0.1 eV per atom too far below white tin, the metal (against the real difference in Mehl et al., arXiv:2010.07168). So a metal's formation energy can be about 0.1 eV too high for each Sn atom, as our fit to measured intermetallics also finds, with a wide scatter. That changes its energy above the hull only where elemental Sn is a competing phase."], "structure": {"cell": {"a": 4.553, "c": 11.907}, "sites": [["La", "2g", 0, 0.5, 0.2495], ["Mg", "1a", 0, 0, 0], ["Au", "1b", 0.5, 0.5, 0], ["Au", "2g", 0, 0.5, 0.6381], ["Sn", "1c", 0.5, 0.5, 0.5], ["Sn", "1d", 0, 0, 0.5], ["Sn", "2g", 0, 0.5, 0.8606]], "relaxed_in": "r²SCAN", "starting_structure": "a calculated one from the Alexandria database"}, "values": {"sites": {"Au1": {"isomer_shift_mm_per_s": null, "quadrupole_splitting_mm_per_s": -0.67, "Vzz_1e21_V_per_m2": -6.3, "asymmetry": 0, "Vzz_axis": "along c"}, "Au2": {"isomer_shift_mm_per_s": null, "quadrupole_splitting_mm_per_s": -0.69, "Vzz_1e21_V_per_m2": -6.5, "asymmetry": 0.05, "Vzz_axis": "along c (towards a neighbouring Sn)"}}}, "ground_state": {"method": "r²SCAN", "program": "dft", "energy_above_hull_meV_per_atom": 55, "magnetic_order": "none"}, "notes_on_the_results": {"notes": ["The parameters are for atoms at rest. Velocities are for the γ ray of 77.3 keV. The splitting has the sign of eQVzz, for the ground level's tabulated quadrupole moment Q of +547 mb (Stone, IAEA, INDC(NDS)-0833, 2021). A site's number counts its element's sites in the structure's order.", "At Au1 the isomer shift comes out as +1.84 mm/s.", "At Au2 the isomer shift comes out as +3.02 mm/s.", "By Löwdin's projections in the DFT code, Au1's d orbitals hold 9.68 electrons, and dxy + dx²−y² − (dxz + dyz)/2 − dz² is +0.03, with z along the axis of Vzz; Au2's d orbitals hold 9.61 electrons, and dxy + dx²−y² − (dxz + dyz)/2 − dz² is +0.01, with z along the axis of Vzz. These counts move charge from anions to cations, so they compare only between sites with like neighbours, and to about 0.03 electron. A positive imbalance makes Vzz more positive, but uneven p orbitals, which aren't counted, often outweigh it.", "The isomer shift is against a source in Pt, from the density at the nucleus by a straight line that is fitted to the measured shifts of 12 sites. It misses those by nearly a fifth of their range, so the shift isn't given as a value."]}, "run_times": {"this_property": ["r²SCAN single point with electric field gradients (10 atoms, 1,620 k-points): 2.5 min on 4 vCPUs (Intel Xeon).", "r²SCAN single point with electric field gradients on a coarser k-mesh as a check (10 atoms, 768 k-points): 63 s on 4 vCPUs (Intel Xeon).", "r²SCAN single point (10 atoms, 384 k-points): 50 s on 4 vCPUs (AMD EPYC).", "Together these used 18 vCPU-minutes."]}}